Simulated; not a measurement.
{"formula": "CsCu3S2", "space_group": "P-3m1", "property": "band gap under pressure", "method": {"name": "r²SCAN+rVV10, from cells of slightly less and more volume with the shape and atoms relaxed, at 0 K", "program": "dft", "known_error": "In our tests of r²SCAN on nine mostly stiff crystals without moments, the gap's dE/d ln V was on average 1.0 eV from the measured one and its dE/dP 7 meV per GPa, though a soft crystal's error per GPa can be many times that."}, "notes": ["The remaining notes are on the crystal's structure and ground state.", "r²SCAN+rVV10 puts Cu's and Ag's filled d levels too high, so such a compound's gap is typically 0.6 to 1.1 eV too narrow, and can close."], "caution": "Some of these results are doubtful; see the notes after them.", "structure": {"cell": {"a": 5.278, "c": 6.517}, "sites": [["Cs", "1a", 0, 0, 0], ["Cu", "3f", 0.5, 0, 0.5], ["S", "2d", "1/3", "2/3", 0.2657]], "relaxed_in": "r²SCAN+rVV10", "starting_structure": "a calculated one from the Materials Project"}, "values": {"gap_slope_with_pressure_meV_per_GPa": -88.9, "gap_slope_with_log_volume_eV": 1.78, "least_direct_gap_slope_with_log_volume_eV": -0.14, "hydrostatic_bulk_modulus_GPa": 20.0}, "ground_state": {"method": "r²SCAN+rVV10", "program": "dft", "energy_above_hull_meV_per_atom": 15, "band_gap_eV": 1.64, "magnetic_order": "none"}, "notes_on_the_results": {"notes": ["With 2% less and more volume (steps of 0.02 in ln V), and the shape and atoms relaxed, the pressure changes by +0.42 and −0.38 GPa, which is a bulk modulus of 20.0 GPa. Each 1% of volume changes a by 0.13% and c by 0.74%.", "The r²SCAN+rVV10 gap changes by −36 meV when squeezed and by +35 meV when stretched, so dE/d ln V is 1.78 eV and dE/dP is −88.9 meV per GPa.", "The least direct gap changes by +4 meV when squeezed and by −2 meV when stretched, so its dE/d ln V is −0.14 eV and its dE/dP is 7.0 meV per GPa.", "A slope of under 1 eV in the volume is within the method's error, so even its sign is unsure."]}, "run_times": {"this_property": ["r²SCAN+rVV10 relaxation in a fixed cell, 7 runs (6 atoms, 288 k-points): from 5 s (1 step) to 10 s (3 steps) on 16 vCPUs (AMD EPYC), summing to 51 s.", "r²SCAN+rVV10 single point with band energies, 3 runs (6 atoms, 72 k-points, bands at 24 k-points): 9 to 10 s each on 4 vCPUs (AMD EPYC), summing to 29 s.", "Together these used 16 vCPU-minutes."]}}